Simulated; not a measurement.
{"formula": "MnPa4O10", "space_group": "I4/m", "property": "magnetic moments under pressure", "method": {"name": "r²SCAN, from cells of slightly less and more volume with the shape and atoms relaxed, at 0 K", "program": "dft", "known_error": "In our tests of r²SCAN on three strongly magnetic metals, the net moment's fall with pressure was within 12% of the measured one in two of them, but three times too small in YFe₂, and in 29 crystals whose d ln m/d ln V was 1 or more, another meta-GGA found no magnetic order in half, and typically differed by a factor of two in the rest."}, "notes": ["The values leave out spin–orbit coupling.", "The remaining notes are on the crystal's structure and ground state.", "Few compounds of Pa have been made, so a missing competing phase is likelier than usual.", "A partly filled 5f shell has several states in r²SCAN, and a calculation can end in one that is up to 0.1 eV per atom above the lowest, with another gap and another ranking of the magnetic orders.", "Without a U, r²SCAN can turn an insulating oxide or halide with moments into a metal.", "r²SCAN can give a metal moments that are too large, or that the real one lacks, and can choose the wrong order."], "caution": "The crystal's structure or ground state is in some doubt; see the notes after the results.", "values": {"log_moment_slope_with_log_volume": 0.34, "hydrostatic_bulk_modulus_GPa": 196}, "structure": {"cell": {"a": 8.511, "c": 5.379}, "sites": [["Mn", "2a", 0, 0, 0], ["Pa", "8h", 0.2041, 0.3982, 0], ["O", "4d", 0, 0.5, 0.25], ["O", "16i", 0.1008, 0.2041, 0.2541]], "relaxed_in": "r²SCAN", "starting_structure": "a calculated one from the Alexandria database"}, "ground_state": {"method": "r²SCAN", "program": "dft", "energy_above_hull_meV_per_atom": 0, "magnetic_order": "ferrimagnetic"}, "notes_on_the_results": {"notes": ["With 2% less and more volume (steps of 0.02 in ln V), and the shape and atoms relaxed, in the same magnetic order, the pressure changes by +4.09 and −3.75 GPa, which is a bulk modulus of 196 GPa. Each 1% of volume changes a by 0.33% and c by 0.35%.", "The integral of the spin density's size, which is 0.48 μB per atom, changes by −0.70% when squeezed and by +0.65% when stretched, so d ln m/d ln V is 0.34. The net moment doesn't change.", "The remaining notes are on the crystal's structure and ground state.", "The ground state's moments on protactinium are the spins alone, without the orbital moments that spin–orbit coupling brings. The real moments on protactinium, and their order, may be quite different, or they may vanish.", "The ground state's Fermi level lies about 0.4 eV above a gap of about 2.3 eV, with 2 electrons between them for every 15 atoms. r²SCAN puts the filled 5f levels of protactinium too high and the empty ones too low, which can close a gap, and then makes its magnetic order unreliable.", "Spin–orbit coupling takes the ground state's density of states at the Fermi level from 0.40 to 0.57 per eV per atom. So large a change may come from a sharp peak, and is then unreliable."]}, "run_times": {"this_property": ["r²SCAN relaxation in a fixed cell, 5 runs (15 atoms, 500 k-points, spin-polarised): from 1.8 min (1 step) to 4.8 min (5 steps) on 16 vCPUs (Intel Xeon), summing to 14 min."]}}